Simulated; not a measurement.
{"formula": "AgBSe2", "space_group": "P-1", "property": "band gap under pressure", "method": {"name": "r²SCAN+rVV10, from cells of slightly less and more volume with the shape and atoms relaxed, at 0 K", "program": "dft", "known_error": "In our tests of r²SCAN on nine mostly stiff crystals without moments, the gap's dE/d ln V was on average 1.0 eV from the measured one and its dE/dP 7 meV per GPa, though a soft crystal's error per GPa can be many times that."}, "notes": ["The remaining notes are on the crystal's structure and ground state.", "r²SCAN+rVV10 puts Cu's and Ag's filled d levels too high, so such a compound's gap is typically 0.6 to 1.1 eV too narrow, and can close."], "caution": "The crystal's structure or ground state is in some doubt; see the notes after the results.", "structure": {"cell": {"a": 5.354, "b": 5.692, "c": 6.169, "alpha": 93.74, "beta": 90.78, "gamma": 100.59}, "sites": [["Ag", "2i", 0.1284, 0.3733, 0.1389], ["B", "2i", 0.1253, 0.1866, 0.5978], ["Se", "2i", 0.2178, -0.0046, 0.3367], ["Se", "2i", 0.3028, 0.4732, 0.7438]], "relaxed_in": "r²SCAN+rVV10", "starting_structure": "a calculated one from the Alexandria database"}, "values": {"gap_slope_with_pressure_meV_per_GPa": -258, "gap_slope_with_log_volume_eV": 4.74, "least_direct_gap_slope_with_log_volume_eV": 3.88, "hydrostatic_bulk_modulus_GPa": 18.4}, "ground_state": {"method": "r²SCAN+rVV10", "program": "dft", "energy_above_hull_meV_per_atom": 126, "band_gap_eV": 1.46, "magnetic_order": "none"}, "notes_on_the_results": {"notes": ["With 2% less and more volume (steps of 0.02 in ln V), and the shape and atoms relaxed, the pressure changes by +0.40 and −0.34 GPa, which is a bulk modulus of 18.4 GPa. Each 1% of volume changes a by −0.19%, b by 0.51% and c by 0.69%, and the angles too.", "The r²SCAN+rVV10 gap changes by −92 meV when squeezed and by +98 meV when stretched, so dE/d ln V is 4.74 eV and dE/dP is −257.8 meV per GPa.", "The least direct gap changes by −78 meV when squeezed and by +77 meV when stretched, so its dE/d ln V is 3.88 eV and its dE/dP is −211.1 meV per GPa.", "The remaining notes are on the crystal's structure and ground state.", "Another structure of this formula, one built by analogy with a form of CuBSe₂, in space group I-42d, lies 81 meV per atom below the crystal."]}, "run_times": {"this_property": ["r²SCAN+rVV10 relaxation in a fixed cell, 11 runs (8 atoms, 210 k-points): from 22 s (5 steps) to 42 s (4 steps) on 16 vCPUs (Intel Xeon), summing to 5.6 min.", "r²SCAN+rVV10 single point with band energies, 3 runs (8 atoms, 48 k-points, bands at 81 k-points): 11 to 15 s each on 16 vCPUs (Intel Xeon), summing to 40 s.", "Together these used 1.7 vCPU-hours."]}}